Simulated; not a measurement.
{"formula": "La2Ir4CuP3", "space_group": "P-4m2", "property": "relaxed structure and formation energy", "method": {"name": "r²SCAN", "program": "our DFT code", "known_error": "On compounds other than oxides and halides in our tests, it missed measured formation enthalpies by 0.06 eV per atom and volumes by 1.6% on average. Its competing phases and elements may have used any of our builds. Put on one zero, their energies agreed within 0.13 meV per atom in nine of ten, but about one magnetic run in fifty ended in another state."}, "notes": ["A learned potential took the relaxation's first steps, and DFT finished it. No distortion of lower symmetry was looked for, except any that an order of spins or orbitals brings, so the crystal may be unstable against one.", "The values with spin–orbit coupling rest on a further run, with no atom moved. All the others leave it out. In our tests on six compounds, our DFT code and VASP differed by 0.01 eV per atom on average in the coupling's effect on the formation energy.", "The hull is built from a list of measured and predicted phases of these elements, in the same method. Most of those were relaxed by a learned potential and then loosely by DFT, which in a few left the potential's cell as it was.", "In our tests the cohesive energies of 22 transition metals missed by 0.4 eV per atom on average, and a compound carries its elements' errors in proportion.", "The states at the Fermi level are averaged over about 0.1 eV.", "A label such as Ir1 counts that element's sites, in the structure's order.", "The formation energy is relative to double hcp La, fcc Ir, fcc Cu and black P (measured enthalpies usually start from red P or else from white P, which lies higher).", "Our list of phases has no other structure of this formula, so none was compared."], "structure": {"cell": {"a": 4.143, "c": 9.888}, "sites": [["La", "2g", 0, 0.5, 0.2587], ["Ir", "1a", 0, 0, 0], ["Ir", "1b", 0.5, 0.5, 0], ["Ir", "2g", 0, 0.5, 0.6309], ["Cu", "1c", 0.5, 0.5, 0.5], ["P", "1d", 0, 0, 0.5], ["P", "2g", 0, 0.5, 0.8642]], "relaxed_in": "r²SCAN", "before_relaxation": {"source": "a calculated one from the Alexandria database", "space_group": "P-4m2", "cell": {"a": 4.159, "c": 9.961}, "sites": [["La", "2g", 0, 0.5, 0.2583], ["Ir", "1a", 0, 0, 0], ["Ir", "1b", 0.5, 0.5, 0], ["Ir", "2g", 0, 0.5, 0.6316], ["Cu", "1c", 0.5, 0.5, 0.5], ["P", "1d", 0, 0, 0.5], ["P", "2g", 0, 0.5, 0.8642]]}}, "values": {"formation_energy_eV_per_atom": -0.974, "energy_above_hull_meV_per_atom": 49, "cohesive_energy_eV_per_atom": 6.01, "band_gap_eV": 0.0, "states_at_fermi_level_per_eV_per_atom": 0.31, "unenhanced_sommerfeld_coefficient_mJ_per_K2_per_mol_of_atoms": 0.73, "density_g_per_cm3": 11.77, "volume_Å3_per_atom": 16.97, "magnetic_order": "none", "formation_energy_with_spin_orbit_eV_per_atom": -0.958, "band_gap_with_spin_orbit_eV": 0.0, "states_at_fermi_level_with_spin_orbit_per_eV_per_atom": 0.33, "dimensions_of_bonding": 3, "is_polar": false, "nearest_neighbours_Å": {"Ir–P": 2.31, "Ir–Cu": 2.44, "La–Ir": 3.13}, "neighbours": {"La": "8 Ir (4 at 3.13 and 4 at 3.29 Å), 2 Cu at 3.16 Å and 6 P (2 at 3.16 and 4 at 3.17 Å) [LaP₆ trigonal prism; 1 more P at 3.90 Å]", "Ir1 and Ir2": "4 P at 2.47 Å, 4 Ir at 2.93 Å and 4 La at 3.29 Å [IrP₄ tetrahedron, angles 107 to 114°]", "Ir3": "3 P (1 at 2.31 and 2 at 2.44 Å), 2 Cu at 2.44 Å and 4 La at 3.13 Å", "Cu": "4 Ir at 2.44 Å, 4 P at 2.93 Å and 4 La at 3.16 Å", "P1": "4 Ir at 2.44 Å, 4 Cu at 2.93 Å and 4 La at 3.16 Å [distorted PIr₄Cu₄La₄ cuboctahedron]", "P2": "5 Ir (1 at 2.31 and 4 at 2.47 Å) and 4 La at 3.17 Å"}, "lowest_mixture_of_other_formulas": [{"formula": "La4Ir8P7", "space_group": "P2_1/m", "share_of_atoms": 0.633, "formation_energy_eV_per_atom": -1.154, "structure_is_by_analogy": true}, {"formula": "LaIr2P", "space_group": "P6_222", "share_of_atoms": 0.267, "formation_energy_eV_per_atom": -1.095, "structure_is_from": "our own calculations"}, {"formula": "Cu", "share_of_atoms": 0.1}], "energy_above_that_mixture_meV_per_atom": 49}, "notes_on_the_results": {"notes": ["Through its 6 P, La shares faces with 2 La, edges with 2 La, 9 Ir and 2 Cu, and corners with 8 La (La–P–La 125 to 135°), 10 Ir and 4 Cu. Through their 4 P, Ir1 and Ir2 each share edges with 4 La and 4 Ir, and corners with 8 La and 8 Ir (Ir–P–Ir 114 to 123°). Through its 3 P, Ir3 shares edges with 5 La and 2 Cu, and corners with 2 La, 10 Ir (Ir–P–Ir 106 to 123°) and 4 Cu. Through its 4 P, Cu shares edges with 4 La, 4 Ir and 4 Cu, and corners with 8 La, 8 Ir and 4 Cu (Cu–P–Cu 180°).", "No lower state came from starting with parallel spins."]}, "run_times": {"relaxation_and_ground_state": ["The learned potential PET-MAD, first guess at the structure, which DFT may not use (10 atoms): 17 s on 4 vCPUs (AMD EPYC).", "Our DFT code, r²SCAN single point, 5 runs (10 atoms): from 6 s (196 k-points, light settings) to 32 s (576 k-points) on 4 vCPUs (AMD EPYC), summing to 1.7 min.", "Our DFT code, r²SCAN relaxation (10 atoms, 256 k-points, 6 steps): 15 s on 16 vCPUs (AMD EPYC).", "Our DFT code, r²SCAN single point with band energies (10 atoms, 256 k-points, bands at 144 k-points): 14 s on 16 vCPUs (AMD EPYC).", "Our DFT code, r²SCAN single point with density of states (10 atoms, 147 k-points, 1,176-point k-mesh for the density of states): 30 s on 4 vCPUs (AMD EPYC).", "Our DFT code, r²SCAN+SOC single point with density of states (10 atoms, 147 k-points, 1,176-point k-mesh for the density of states): 35 s on 16 vCPUs (AMD EPYC).", "Together these used 27 vCPU-minutes."]}}